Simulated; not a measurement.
{"formula": "GaSnS3", "space_group": "P2_1", "property": "electric field gradients and quadrupole couplings", "method": {"name": "r²SCAN+rVV10", "program": "dft", "known_error": "In our tests on 74 crystals, 83 quadrupole couplings of various elements lay typically 10% from the measured ones, and within 25% four times in five, though small ones can be far off."}, "notes": ["The gradients are for atoms at rest. Vzz is the tensor's principal value of largest size. A coupling is the size of eQVzz/h, for the isotope's tabulated quadrupole moment Q (Stone, IAEA, INDC(NDS)-0833, 2021). A site's number counts its element's sites in the structure's order.", "Spin–orbit coupling is left out, which can move the gradients at and beside Sn. In our tests it moved some heavy elements' by next to nothing, and Bi's in Bi₂Se₃ by over half."], "caution": "Some of these results are doubtful; see the notes after them.", "structure": {"cell": {"a": 3.724, "b": 6.299, "c": 9.87, "beta": 97.49}, "sites": [["Ga", "2a", 0.0755, 0, 0.2341], ["Sn", "2a", 0.3955, 0.9446, 0.6663], ["S", "2a", 0.0653, 0.648, 0.1963], ["S", "2a", 0.127, 0.1717, 0.4437], ["S", "2a", 0.4613, 0.6511, 0.8678]], "relaxed_in": "r²SCAN+rVV10", "starting_structure": "a calculated one from the Alexandria database"}, "values": {"sites": {"Ga": {"Vzz_1e21_V_per_m2": 3.47, "asymmetry": 0.81, "Vzz_axis": "at 81° to its shortest bond (to S)", "isotope": "69Ga", "quadrupole_coupling_size_MHz": 14.3, "highest_NQR_line_MHz": 7.91}, "Sn": {"Vzz_1e21_V_per_m2": -3.66, "asymmetry": 0.19}, "S1": {"Vzz_1e21_V_per_m2": 7.26, "asymmetry": 0.67, "isotope": "33S", "quadrupole_coupling_size_MHz": 12.2, "highest_NQR_line_MHz": 6.53}, "S2": {"Vzz_1e21_V_per_m2": -7.4, "asymmetry": 0.69, "isotope": "33S", "quadrupole_coupling_size_MHz": 12.4, "highest_NQR_line_MHz": 6.68}, "S3": {"Vzz_1e21_V_per_m2": 5.96, "asymmetry": 0.98, "isotope": "33S", "quadrupole_coupling_size_MHz": 10.0, "highest_NQR_line_MHz": 5.74}}}, "ground_state": {"method": "r²SCAN+rVV10", "program": "dft", "energy_above_hull_meV_per_atom": 95, "magnetic_order": "none"}, "notes_on_the_results": {"notes": ["By Löwdin's projections, Ga's p orbital along the axis of Vzz holds 0.54 electrons, and the two across it 0.57 each on average. These counts move charge from anions to cations, so they compare only between sites with like neighbours, and to about 0.03 electron. In our tests an imbalance of under 0.2 electron followed the gradient poorly.", "At Sn, S1, S2 and S3, a coarser mesh of k-points may change the gradient by up to a quarter, or by 0.04 × 10²¹ V/m² where it is small.", "Where the asymmetry is near 1, Vzz's sign and axis say little."]}, "run_times": {"this_property": ["r²SCAN+rVV10 single point with electric field gradients, 2 runs (10 atoms): 28 s (840 k-points) and 40 s (1,760 k-points) on 16 vCPUs (AMD EPYC).", "r²SCAN+rVV10 single point (10 atoms, 400 k-points): 21 s on 16 vCPUs (AMD EPYC).", "Together these used 24 vCPU-minutes."]}}